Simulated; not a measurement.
{"formula": "CuSbF7", "space_group": "Imma", "property": "dielectric response", "method": {"name": "r²SCAN finite displacements for the vibrations and the Born charges, by forces and Berry phases, and HSE06 perturbation theory for the electronic permittivity, at 0 K, in its magnetic order", "program": "dft", "known_error": "In our tests of this method on magnetic insulators in which HSE06 gave a value, most of them with a U, the electronic permittivity was typically 5% from the measured one (12 crystals, whose mean errors reached 10%), and the static one typically 7% (15, many measured at room temperature, whose mean errors reached 21%)."}, "notes": ["Perturbation theory here doesn't take r²SCAN with spin, so the electronic permittivity is HSE06's, on the same structure.", "The indices and the reflectance, at normal incidence, hold well below the gap and above the vibrations, and the polarisability is by Clausius and Mossotti's relation. A single permittivity is a mean over directions, and the single index and the reflectance follow from the mean electronic permittivity. The principal indices are listed lowest first, and the birefringence is their spread.", "Tensors have x along a and y in the plane of a and b, and a Born tensor is that of the atom at its site's listed position, with a row for each direction of the field. An element's sites are numbered in the structure's order.", "The listed frequencies are harmonic, at Γ and transverse, with each degenerate set given once. Stability away from Γ wasn't calculated.", "The values leave out spin–orbit coupling.", "The remaining notes are on the crystal's structure and ground state.", "r²SCAN can choose the wrong magnetic order, or give one to a crystal that really has none."], "caution": "The crystal's structure or ground state is in some doubt; see the notes after the results.", "values": {"static_permittivity": 4.23, "electronic_permittivity": 1.97, "ionic_permittivity": 2.26, "refractive_index": 1.4, "principal_refractive_indices": [1.38, 1.405, 1.425], "birefringence": 0.045, "reflectance_below_the_gap": 0.028, "electronic_polarisability_Å3_per_formula_unit": 8.23, "static_permittivity_tensor": [[4.0, 0, 0], [0, 5.37, 0], [0, 0, 3.31]], "electronic_permittivity_tensor": [[2.03, 0, 0], [0, 1.97, 0], [0, 0, 1.9]], "born_charges_e": [{"site": "Cu", "mean": 2.27, "tensor": [[2.74, 0, 0.14], [0, 2.26, 0], [0.19, 0, 1.81]]}, {"site": "Sb", "mean": 4.04, "tensor": [[4.09, 0, 0], [0, 4.32, 0.37], [0, 0.76, 3.71]]}, {"site": "F1", "mean": -1.01, "tensor": [[-1.97, 0, 0], [0, -0.57, 0], [0, 0, -0.51]]}, {"site": "F2", "mean": -0.75, "tensor": [[-0.63, 0, 0], [0, -0.63, 0.03], [0, 0.02, -1.0]]}, {"site": "F3", "mean": -0.95, "tensor": [[-0.9, -0.42, -0.21], [-0.41, -1.19, -0.33], [-0.22, -0.39, -0.75]]}], "infrared_active_frequencies_cm-1": [50, 54, 107, 135, 139, 148, 166, 191, 198, 203, 208, 209, 279, 285, 293, 303, 309, 413, 591, 596, 602, 618, 700, 707], "permittivity_that_each_adds": [0.23, 0.04, 0.02, 0.0, 0.24, 0.14, 0.01, 0.27, 0.17, 0.15, 0.0, 0.35, 0.02, 0.1, 0.08, 0.0, 0.04, 0.01, 0.16, 0.13, 0.02, 0.03, 0.04, 0.0], "other_optical_frequencies_cm-1": [51, 59, 65, 74, 90, 108, 135, 139, 152, 159, 225, 227, 244, 258, 270, 285, 290, 314, 322, 479, 519, 548, 584, 592, 611, 641, 643], "highest_polar_longitudinal_frequency_cm-1": 727}, "structure": {"cell": {"a": 7.037, "b": 11.233, "c": 7.137}, "sites": [["Cu", "4c", 0.25, 0.25, 0.25], ["Sb", "4a", 0, 0, 0], ["F", "4e", 0, 0.25, 0.3262], ["F", "8h", 0, 0.0389, 0.7464], ["F", "16j", 0.1912, 0.1182, 0.0459]], "relaxed_in": "r²SCAN", "starting_structure": "a guess, made by putting other elements into another crystal's structure, and relaxing or resizing it with learned potentials"}, "ground_state": {"method": "r²SCAN", "program": "dft", "energy_above_hull_meV_per_atom": 0, "magnetic_order": "antiferromagnetic"}, "notes_on_the_results": {"notes": ["Of the 2.26 that the ions add to the mean permittivity, 0.35 comes from the vibration at 209 cm⁻¹ (kinetic energy 75% F and 18% Cu), 0.27 from that at 191 cm⁻¹ (84% F) and 0.24 from that at 139 cm⁻¹ (76% Cu and 24% F). The lowest vibration that adds 0.1 or more is at 50 cm⁻¹ (46% Sb, 41% F and 13% Cu), and adds 0.23. The polar vibrations' mean frequency, weighted by what each adds and taken over inverse squares, is 121 cm⁻¹.", "The lowest optical vibration's kinetic energy is 46% Sb, 41% F and 13% Cu, and the highest one's 76% F and 23% Sb.", "The structure's symmetry forbids piezoelectricity.", "For comparison, the crystal was relaxed again and calculated wholly in PBEsol, with a U of 7 eV on Cu. Its volume there is 5.6% larger. Its gap on the k-mesh is then 3.41 eV. That gives a mean electronic permittivity of 2.09 and a static one of 4.54, with the lowest vibration at 33 cm⁻¹. That relaxation, and any run in PBEsol with phonons or Berry phases, count in this record's times, but not in its values.", "The remaining notes are on the crystal's structure and ground state.", "Without a U, the gap in r²SCAN of a compound with moments on an open d shell can be several times too narrow."]}, "run_times": {"this_property": ["r²SCAN finite-difference Γ-point phonons with their ground state (18 atoms, 72 k-points, spin-polarised): 5.9 min on 16 vCPUs (AMD EPYC).", "r²SCAN single point with Berry-phase polarisation, 18 runs (18 atoms, 4×4×4 k-mesh, spin-polarised): 12 to 26 s each on 16 vCPUs (AMD EPYC), summing to 6.0 min.", "HSE06 single point (18 atoms, 16 k-points, spin-polarised): 29 s on 16 vCPUs (AMD EPYC).", "HSE06 DFPT permittivity and Born charges with their ground state (18 atoms, 16 k-points, further k-points of its own for the field's response, spin-polarised): 3.7 min on 32 vCPUs (AMD EPYC).", "PBEsol+U single point, 4 runs (18 atoms, spin-polarised): from 11 s (3×3×3 k-mesh, light settings) to 14 s (32 k-points) on 4 vCPUs (AMD EPYC), summing to 50 s.", "PBEsol+U single point (18 atoms, 144 k-points, spin-polarised): 14 s on 16 vCPUs (AMD EPYC).", "PBEsol+U search for the lowest filling of the orbitals, 2 runs (18 atoms, 2×2×2 k-mesh, spin-polarised, light settings): 10 to 19 s each on 4 vCPUs (AMD EPYC).", "PBEsol+U relaxation, 2 runs (18 atoms, 32 k-points, spin-polarised): 15 s (2 steps) and 24 s (8 steps) on 16 vCPUs.", "PBEsol+U single point with band energies, 2 runs (18 atoms, 144 k-points, spin-polarised): 21 s (bands at 44 k-points) and 26 s (bands at 79 k-points) on 16 vCPUs (AMD EPYC).", "PBEsol+U DFPT Γ-point phonons, permittivity and Born charges with their ground state (18 atoms, 32 k-points, further k-points of its own for the field's response, spin-polarised): 97 s on 16 vCPUs (AMD EPYC).", "Together these used 6.2 vCPU-hours."]}}